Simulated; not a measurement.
{"formula": "Mn5P", "space_group": "Cmmm", "property": "magnetic ground state among collinear orders", "method": {"name": "r²SCAN", "program": "dft", "known_error": "On metals of V to Ni other than oxides and halides in our tests, it told rightly whether a magnet has a net moment or is an antiferromagnet in 82 of 96, made strong magnets' net moments 14% too large on average, and gave moments to 13 of 22 that have no magnetic order. Its competing phases and elements may have used any of our builds. Put on one zero, their energies agreed within 0.13 meV per atom in nine of ten, but about one magnetic run in fifty ended in another state."}, "notes": ["The moments are spins alone, and a site's is that within a sphere whose radius is about 0.4 of its atom's shortest bond.", "A label such as Mn1 counts that element's sites, in the structure's order.", "The polarisation is averaged over about 0.1 eV.", "Moments that are too large can reverse the polarisation's sign, as they do in iron.", "In our tests r²SCAN made most magnetic metals' net moments too large, a few by over half. A weak moment can be several times too large, and even a large one may not be real.", "r²SCAN's large moments on Mn made several metals' volumes over 5% too large in our tests."], "caution": "Some of these results are doubtful; see the notes after them.", "values": {"magnetic_order": "ferrimagnetic", "kind_of_order_is_decided_in_this_method": false, "net_moment_μB_per_formula_unit": 2.56, "magnetisation_T": 0.37, "site_moments_μB": {"Mn1": 3.2, "Mn2": [3.26, -3.63], "Mn3": [3.3, -3.61]}, "spin_polarisation_at_fermi_level_percent": 18, "list_of_orders": [{"order": "the ground state's order (spins opposed in half of the Mn1–Mn2 pairs at 2.60 Å, half of the Mn1–Mn3 pairs at 2.60 Å and all of the Mn3–Mn3 pairs at 2.69 Å)", "energy_meV_per_magnetic_atom": -249}, {"order": "spins opposed in all of the Mn1–Mn2 pairs at 2.60 Å, all of the Mn1–Mn3 pairs at 2.60 Å and none of the Mn3–Mn3 pairs at 2.69 Å", "energy_meV_per_magnetic_atom": -216}, {"order": "spins opposed in all of the Mn1–Mn2 pairs at 2.60 Å, all of the Mn1–Mn3 pairs at 2.60 Å and all of the Mn3–Mn3 pairs at 2.69 Å", "energy_meV_per_magnetic_atom": -212}, {"order": "parallel spins", "energy_meV_per_magnetic_atom": 0}]}, "structure": {"cell": {"a": 3.855, "b": 10.767, "c": 3.851}, "sites": [["Mn", "2a", 0, 0, 0], ["Mn", "4i", 0, 0.3381, 0], ["Mn", "4j", 0, 0.1626, 0.5], ["P", "2c", 0.5, 0, 0.5]], "relaxed_in": "r²SCAN", "starting_structure": "a calculated one from the Alexandria database"}, "ground_state": {"method": "r²SCAN", "program": "dft", "energy_above_hull_meV_per_atom": 128}, "notes_on_the_results": {"notes": ["By their coarse meshes of k-points, the list's energies can be several meV off.", "The magnetic order is undecided, since most of the net moment is that of Mn spins, alone or in chains or layers, on which the other spins' couplings largely cancel, and no order was obtained that differs only in that these alternate. The values are for the one that ends lowest. Spins are opposed in half of the Mn1–Mn2 pairs at 2.60 Å and in half of the Mn1–Mn3 pairs at 2.60 Å.", "This is the lowest state found from 40 collinear starts. The list's distances and energies, per Mn, are from rougher runs with fewer k-points, on one structure close to the final one. With the two compared states relaxed and with the full k-points, this state lies 30 meV per Mn below the state that parallel spins led to. Some spins of a parallel start turned over by themselves, so there is no relaxed parallel state to compare with. The list leaves out further states, from −195 up.", "By our own fit to the orders' energies, the couplings compete. So a non-collinear order, which this search leaves out, is likely to be lower.", "In its magnetic order, a distortion shifts atoms by up to 0.09 Å, which is averaged out in the structure that is given."]}}